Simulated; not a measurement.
{"formula": "CdZn3O4", "space_group": "P3m1", "property": "band gap", "method": {"name": "HSE06, without phonons or spin–orbit coupling, but for the values that name the coupling", "program": "dft", "known_error": "In our tests on 31 oxides and halides of Zn, Cd, Ga, In, Ge, Sn or Sb, HSE06's gap was nearly always narrower than the measured one, by 0.55 eV on average."}, "caution": "The crystal's structure or ground state is in some doubt; see the notes after the results.", "values": {"band_gap_eV": 1.7, "gap_type": "direct", "valence_top_at": "Γ", "conduction_bottom_at": "Γ", "least_direct_gap_eV": 1.7, "band_gap_with_spin_orbit_eV": 1.69}, "measured": ["Measured on Zn3CdO4 (alloy, P63mc): band gap 2.46 eV (film, near-band-edge luminescence)."], "structure": {"cell": {"a": 3.299, "c": 10.877}, "sites": [["Cd", "1a", 0, 0, 0], ["Zn", "1a", 0, 0, 0.4951], ["Zn", "1b", "1/3", "2/3", 0.2587], ["Zn", "1b", "1/3", "2/3", 0.7311], ["O", "1a", 0, 0, 0.2029], ["O", "1a", 0, 0, 0.6755], ["O", "1b", "1/3", "2/3", 0.4393], ["O", "1b", "1/3", "2/3", 0.9098]], "relaxed_in": "r²SCAN", "starting_structure": "a calculated one from the Materials Project"}, "ground_state": {"method": "r²SCAN", "program": "dft", "energy_above_hull_meV_per_atom": 56, "band_gap_eV": 0.59, "magnetic_order": "none"}, "notes_on_the_results": {"notes": ["The gap with spin–orbit coupling is HSE06's, less the 0.01 eV that the coupling takes from the gap in r²SCAN on this structure.", "The remaining notes are on the crystal's structure and ground state.", "Another structure of this formula, one from Alexandria in space group Pmn2_1, lies 31 meV per atom below the crystal."]}, "run_times": {"this_property": ["HSE06 single point with band energies (8 atoms, 192 k-points, bands at 1 k-point): 20 s on 16 vCPUs (Intel Xeon).", "r²SCAN+SOC single point with band energies (8 atoms, 192 k-points, with a search for the band edges over many further k-points): 8 s on 16 vCPUs (AMD EPYC).", "Together these used 7.5 vCPU-minutes.", "Of these, the runs added for a study of the band edges with spin–orbit coupling (methods run: r²SCAN+SOC) used 2.1 vCPU-minutes.", "A calculation may also rest on runs that weren't added for it."]}}